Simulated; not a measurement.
{"material": "amorphous SiO₂/largely crystalline HfO₂ with an oxide layer of 50% Hg and 50% La", "family": "dipole layers between amorphous silica and largely crystalline hafnia", "design": {"dopant": "La", "codopant": "Hg", "share": 50}, "added_cations_1e14_per_cm2": {"Hg": 3.63, "La": 3.63}, "method": "Learned potentials made this structure. NEP89 quenched the two films, and PET-MAD relaxed them, and then, with every mass set to 25 u, melted the middle of the stack at 5000 K, held it at 3200 K for 4.5 ps, cooled it to 1400 K in 9 ps and then to 100 K, and relaxed it. r²SCAN at 500 eV (PAW, Γ point, dipole correction) then relaxed it for up to 12 steps, towards 0.12 eV/Å. Atoms tagged 0 stayed where the potentials put them, and those tagged 2 moved as one body. The undoped stacks' and crystalline oxides' values were calculated beforehand in the DFT code, with the same PAW files. A threshold shift is the vacuum step of a blank, which is the same stack with a layer of HfO₂, less this stack's.", "check_against_measurements": "This method missed its check: for six elements, differences between mean shifts were 0.32 V off, where 0.25 was allowed and predicting no change gives 0.44. That supports a large change's direction, and not its size. The other quantities are unchecked. No measured shift was compared for Hg.", "limits": "There is no silicon channel, gate metal or fixed charge, and the layer was put at the interface by hand. The potentials have no explicit long-range electrostatics. PET-MAD's energies favour large dipoles more than r²SCAN's do, so it probably exaggerates differences between layers. The slab's free faces can set its gap. The melt's height is fixed by an assumed volume for each oxide, which the added thickness mostly repeats.", "note": "This is one small glass. Its step scatters from glass to glass by 0.6 to 1.2 V, depending on the layer, so only the mean of many is a prediction. A state's shares are as the DFT code divides it among the atoms, and another division would give other shares.", "zero_of_the_shifts": "The blank only adds HfO₂ to HfO₂, which should shift nothing, yet its vacuum step lies 0.26 ± 0.05 V from that of the stack with no layer, for an unknown cause. So the zero of these shifts is unsure by about that much, and those from the blank were mostly more negative than the measured ones.", "r2SCAN": {"vacuum_step_hafnia_less_silica_eV": -1.27, "slab_gap_eV": 2.911, "highest_filled_state_shares": {"Si": 0.0, "O": 0.95, "Hf": 0.04, "Hg": 0.01, "La": 0.0}, "lowest_empty_state_shares": {"Si": 0.0, "O": 0.46, "Hf": 0.06, "Hg": 0.45, "La": 0.02}, "threshold_shift_V": -0.257, "largest_force_left_eV_per_angstrom": 0.106, "dopants": {"Hg": {"effective_coordination_number": 2.14, "oxygen_bond_angstrom": 2.034, "share_of_its_oxygens_on_Si": 0.62, "share_of_its_oxygens_on_Hf": 0.38}, "La": {"effective_coordination_number": 4.62, "oxygen_bond_angstrom": 2.395, "share_of_its_oxygens_on_Si": 0.44, "share_of_its_oxygens_on_Hf": 0.67}}, "Si_O_Si_bridges": 40, "oxygens_on_one_Si": 16, "O_O_bonds": 0}, "structure_from_the_learned_potentials": {"cell_angstrom": [10.5, 10.5, 29.0], "elements": "Si O O O O O O O O O Si O Si O O Si Si Si O O O O Si O O O O O Si O O Si O O O Si Si O O O O O O O O Si O Si O O Si Si Si O Si Si Si Si O O Si O O Si O O O Si O O Si O O O Hf Hf Hf O O Hf Hf O O O O Hf O O O Hf O O Hf O O O Hf O O Hf Hf Hf O Hf O O O O Hf O Hf O O O Hf Hf O O O O Hf O Hf O Hf O O O O Hf O O O O O O O Hf O O O O Hf Hf Hg O Hg O La Hg O Hg La O O La O O La O O O", "tags": "101111111000101100001001001001001111110001001000101111111000110011000111211211111111222211121212121221211221222221112122212122121222112111211222111111111111111111", "positions_angstrom": [[6.842, 9.424, 14.366], [1.604, 3.578, 8.507], [8.829, 1.714, 9.548], [0.377, 2.844, 10.755], [8.22, 8.55, 14.317], [8.349, 9.641, 9.648], [9.808, 9.571, 16.872], [6.315, 9.403, 12.838], [5.085, 9.451, 10.543], [5.848, 6.997, 8.87], [1.526, 3.075, 6.974], [8.261, 9.441, 5.243], [6.789, 4.869, 13.994], [1.726, 1.472, 6.909], [9.163, 8.405, 11.835], [9.56, 8.57, 13.396], [8.939, 3.014, 5.889], [4.393, 4.19, 6.916], [9.164, 0.213, 7.366], [5.529, 4.785, 5.858], [2.604, 9.81, 9.99], [5.599, 0.946, 6.072], [9.341, 0.075, 5.748], [3.852, 3.806, 12.523], [7.541, 5.536, 7.427], [2.897, 3.779, 6.31], [3.81, 8.354, 12.535], [0.413, 10.182, 5.486], [8.28, 0.438, 8.686], [0.035, 9.832, 13.685], [4.138, 5.215, 8.149], [7.196, 8.347, 5.875], [9.567, 4.426, 9.073], [9.727, 1.513, 15.087], [0.39, 0.36, 9.928], [10.003, 1.471, 10.652], [1.157, 9.573, 9.33], [8.364, 5.206, 13.616], [1.435, 9.415, 7.726], [3.192, 10.084, 5.838], [8.231, 4.339, 5.186], [1.395, 1.912, 13.489], [5.116, 2.912, 7.612], [6.744, 0.899, 8.401], [8.377, 7.019, 9.651], [7.1, 5.345, 5.868], [7.702, 2.66, 6.913], [7.386, 6.855, 8.371], [3.539, 7.698, 9.067], [7.171, 6.848, 5.187], [0.537, 4.124, 9.643], [4.418, 6.355, 9.235], [4.836, 9.575, 12.152], [5.727, 8.861, 15.389], [3.989, 9.247, 9.376], [9.152, 8.349, 10.226], [0.503, 0.816, 14.326], [1.708, 10.411, 6.47], [7.702, 8.119, 7.404], [9.097, 1.572, 5.097], [9.606, 5.822, 14.505], [6.085, 3.665, 10.944], [4.488, 10.1, 8.067], [6.295, 1.896, 7.21], [0.195, 8.327, 9.714], [4.303, 0.485, 12.728], [5.653, 8.899, 5.893], [4.717, 10.113, 6.458], [10.487, 3.394, 6.4], [1.198, 5.177, 10.64], [5.027, 4.631, 11.726], [4.344, 5.705, 10.705], [4.841, 5.882, 23.902], [1.146, 5.99, 20.267], [7.355, 5.849, 17.208], [6.28, 9.385, 22.376], [10.3, 1.202, 19.52], [3.753, 2.832, 19.23], [1.09, 7.888, 18.16], [7.027, 0.477, 19.525], [4.994, 9.583, 17.153], [4.726, 0.928, 16.369], [6.336, 2.346, 20.236], [8.94, 10.218, 19.548], [2.399, 5.884, 23.851], [1.029, 2.384, 22.371], [10.091, 9.384, 23.902], [5.165, 0.635, 22.085], [3.732, 6.08, 19.619], [5.216, 2.451, 17.727], [7.553, 7.331, 18.566], [10.414, 7.634, 22.088], [8.484, 0.556, 16.59], [5.166, 7.633, 22.089], [9.982, 1.678, 17.66], [10.415, 4.135, 22.086], [1.291, 9.641, 17.03], [2.399, 2.385, 23.844], [6.27, 4.265, 18.045], [8.945, 4.133, 23.48], [6.282, 2.384, 22.381], [7.559, 3.922, 19.747], [10.091, 5.884, 23.902], [5.644, 7.382, 19.506], [7.299, 0.384, 14.926], [5.165, 4.133, 22.088], [2.441, 0.632, 21.889], [6.452, 5.713, 20.317], [1.03, 5.885, 22.376], [2.399, 9.388, 23.849], [3.693, 4.132, 23.477], [7.65, 2.387, 23.858], [7.693, 4.13, 21.895], [9.369, 1.131, 12.081], [2.494, 4.459, 19.705], [2.337, 7.699, 19.71], [7.693, 0.64, 21.896], [1.414, 2.337, 20.261], [7.692, 7.634, 21.894], [4.84, 9.383, 23.9], [3.693, 0.632, 23.474], [1.679, 4.421, 17.959], [6.279, 5.883, 22.378], [1.618, 0.335, 15.437], [3.694, 7.632, 23.478], [7.65, 9.388, 23.849], [6.316, 9.222, 20.279], [2.443, 4.136, 21.89], [1.116, 9.305, 20.341], [8.944, 7.634, 23.478], [10.093, 2.383, 23.9], [10.414, 0.634, 22.084], [8.762, 4.829, 18.377], [3.096, 8.786, 16.435], [4.84, 2.382, 23.903], [9.02, 2.52, 20.063], [0.296, 4.719, 14.55], [3.102, 1.01, 19.835], [7.65, 5.885, 23.851], [6.933, 9.886, 17.668], [4.884, 0.618, 18.869], [2.442, 7.634, 21.894], [1.03, 9.384, 22.374], [8.945, 0.634, 23.479], [7.827, 4.101, 10.04], [1.848, 0.453, 18.442], [3.31, 8.503, 14.443], [5.845, 5.502, 12.846], [1.516, 4.098, 12.57], [4.206, 5.451, 16.78], [4.09, 3.458, 16.301], [7.912, 2.103, 13.083], [3.96, 1.96, 14.293], [6.524, 3.237, 14.056], [7.249, 1.82, 17.805], [10.402, 3.843, 16.843], [9.084, 5.936, 16.047], [10.274, 7.163, 13.855], [9.512, 7.953, 19.474], [3.968, 8.702, 19.064], [6.453, 5.511, 15.422], [5.396, 7.023, 17.499]]}, "structure_after_r2SCAN": {"cell_angstrom": [10.5, 10.5, 29.0], "elements": "Si O O O O O O O O O Si O Si O O Si Si Si O O O O Si O O O O O Si O O Si O O O Si Si O O O O O O O O Si O Si O O Si Si Si O Si Si Si Si O O Si O O Si O O O Si O O Si O O O Hf Hf Hf O O Hf Hf O O O O Hf O O O Hf O O Hf O O O Hf O O Hf Hf Hf O Hf O O O O Hf O Hf O O O Hf Hf O O O O Hf O Hf O Hf O O O O Hf O O O O O O O Hf O O O O Hf Hf Hg O Hg O La Hg O Hg La O O La O O La O O O", "tags": "101111111000101100001001001001001111110001001000101111111000110011000111211211111111222211121212121221211221222221112122212122121222112111211222111111111111111111", "positions_angstrom": [[7.216, 9.394, 14.254], [1.604, 3.578, 8.507], [8.856, 1.71, 9.54], [0.366, 2.899, 10.73], [8.602, 8.53, 14.279], [8.402, 9.648, 9.657], [10.28, 9.46, 16.734], [6.675, 9.362, 12.722], [5.227, 9.439, 10.479], [5.848, 6.997, 8.87], [1.526, 3.075, 6.974], [8.261, 9.441, 5.243], [7.147, 4.87, 13.878], [1.726, 1.472, 6.909], [9.322, 8.349, 11.799], [9.894, 8.519, 13.296], [8.939, 3.014, 5.889], [4.393, 4.19, 6.916], [9.164, 0.213, 7.366], [5.529, 4.785, 5.858], [2.668, 9.792, 10.015], [5.599, 0.946, 6.072], [9.341, 0.075, 5.748], [4.138, 3.769, 12.582], [7.541, 5.536, 7.427], [2.897, 3.779, 6.31], [4.228, 8.155, 12.464], [0.413, 10.182, 5.486], [8.28, 0.438, 8.686], [0.426, 9.753, 13.515], [4.138, 5.215, 8.149], [7.196, 8.347, 5.875], [9.62, 4.498, 9.012], [10.13, 1.389, 14.967], [0.507, 0.439, 9.804], [10.086, 1.474, 10.585], [1.227, 9.584, 9.325], [8.713, 5.218, 13.472], [1.435, 9.415, 7.726], [3.192, 10.084, 5.838], [8.231, 4.339, 5.186], [1.726, 1.837, 13.341], [5.116, 2.912, 7.612], [6.744, 0.899, 8.401], [8.399, 7.033, 9.633], [7.1, 5.345, 5.868], [7.702, 2.66, 6.913], [7.386, 6.855, 8.371], [3.565, 7.676, 9.131], [7.171, 6.848, 5.187], [0.56, 4.169, 9.62], [4.44, 6.325, 9.261], [5.153, 9.463, 12.108], [6.107, 8.803, 15.263], [4.051, 9.229, 9.392], [9.21, 8.343, 10.198], [0.893, 0.714, 14.184], [1.708, 10.411, 6.47], [7.702, 8.119, 7.404], [9.097, 1.572, 5.097], [9.97, 5.778, 14.365], [6.188, 3.591, 10.837], [4.488, 10.1, 8.067], [6.295, 1.896, 7.21], [0.252, 8.349, 9.693], [4.563, 0.306, 12.768], [5.653, 8.899, 5.893], [4.717, 10.113, 6.458], [10.487, 3.394, 6.4], [1.28, 5.207, 10.585], [5.243, 4.59, 11.701], [4.438, 5.629, 10.719], [5.415, 5.766, 23.789], [1.679, 5.879, 20.16], [7.79, 5.795, 17.088], [6.854, 9.27, 22.263], [10.805, 1.144, 19.368], [4.255, 2.71, 19.104], [1.577, 7.806, 18.063], [7.511, 0.365, 19.39], [5.444, 9.49, 17.056], [5.139, 0.829, 16.28], [6.881, 2.241, 20.122], [9.451, 10.16, 19.374], [2.973, 5.768, 23.738], [1.603, 2.269, 22.258], [10.666, 9.268, 23.789], [5.739, 0.519, 21.972], [4.248, 5.963, 19.497], [5.689, 2.36, 17.599], [8.04, 7.257, 18.462], [10.988, 7.519, 21.975], [8.946, 0.446, 16.465], [5.74, 7.517, 21.976], [10.463, 1.601, 17.51], [10.989, 4.019, 21.973], [1.752, 9.544, 16.892], [2.973, 2.269, 23.731], [6.756, 4.166, 17.908], [9.519, 4.017, 23.366], [6.856, 2.268, 22.268], [8.068, 3.831, 19.618], [10.666, 5.768, 23.789], [6.156, 7.283, 19.417], [7.682, 0.344, 14.829], [5.739, 4.017, 21.975], [3.015, 0.516, 21.776], [6.994, 5.607, 20.2], [1.604, 5.769, 22.263], [2.973, 9.272, 23.736], [4.267, 4.016, 23.364], [8.224, 2.271, 23.745], [8.267, 4.014, 21.782], [9.56, 0.997, 12.016], [3.018, 4.339, 19.584], [2.848, 7.583, 19.592], [8.267, 0.524, 21.782], [1.955, 2.212, 20.146], [8.266, 7.518, 21.781], [5.414, 9.267, 23.787], [4.267, 0.516, 23.361], [2.157, 4.31, 17.862], [6.853, 5.767, 22.265], [2.054, 0.243, 15.268], [4.268, 7.517, 23.365], [8.224, 9.272, 23.736], [6.853, 9.11, 20.173], [3.017, 4.02, 21.777], [1.681, 9.216, 20.231], [9.518, 7.518, 23.365], [10.667, 2.267, 23.786], [10.988, 0.518, 21.971], [9.239, 4.782, 18.25], [3.536, 8.661, 16.342], [5.414, 2.266, 23.79], [9.586, 2.493, 19.926], [0.649, 4.659, 14.41], [3.594, 0.866, 19.701], [8.224, 5.769, 23.738], [7.39, 9.769, 17.537], [5.39, 0.515, 18.765], [3.016, 7.518, 21.781], [1.604, 9.268, 22.261], [9.52, 0.518, 23.366], [7.902, 4.111, 9.962], [2.346, 0.354, 18.282], [3.748, 8.299, 14.369], [6.18, 5.466, 12.721], [1.822, 4.059, 12.427], [4.67, 5.369, 16.689], [4.532, 3.371, 16.214], [8.204, 2.067, 13.022], [4.179, 1.831, 14.283], [6.904, 3.249, 14.007], [7.731, 1.713, 17.684], [10.845, 3.804, 16.732], [9.492, 5.892, 15.915], [10.638, 7.119, 13.727], [10.007, 7.857, 19.369], [4.474, 8.613, 18.983], [6.846, 5.535, 15.304], [5.873, 6.944, 17.41]]}, "run_times": ["melt and quench of 2 cells with the learned potential PET-MAD, 64 runs (162 atoms): 2,483 to 5,645 s each on 4 vCPUs (AMD EPYC, Intel Xeon).", "r²SCAN relaxation, 117 runs (162 atoms): 129 to 1,489 s each on 16 vCPUs (AMD EPYC, Intel Xeon).", "HSE06 single point, 3 runs (162 atoms): 426 to 849 s each on 16 vCPUs (AMD EPYC, Intel Xeon)."]}